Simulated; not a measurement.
{"formula": "Sb2TeSe2", "space_group": "R3m", "property": "point defect", "of": {"defect": "Se vacancy", "site": ["Se", "3a", 0, 0, 0.8258]}, "method": {"name": "DD-RSH-CAM supercell at one k-point, with the atoms held where r²SCAN+rVV10 left them after a search in PBEsol, and corrected for its size", "program": "VASP 6.6.1, with our DFT code for the band gap and the permittivities, and pydefect 0.10.1 for the correction", "known_error": "Seven anion vacancies' levels were 0.2 eV from measured ones on average."}, "notes": ["The remaining notes are on the crystal's structure and ground state.", "The ground state's two gaps alone don't show whether spin–orbit coupling has inverted the bands.", "Without spin–orbit coupling, a narrow gap in r²SCAN+rVV10 of a compound of Sb, Te, Hg or Tl can be too wide as well as too narrow.", "With spin–orbit coupling a gap in r²SCAN+rVV10 is usually too narrow, unless the bands are inverted, so it needn't be nearer the real one than the gap without."], "caution": "Some of these results are doubtful; see the notes after them.", "structure": {"cell": {"a": 4.116, "c": 29.679}, "sites": [["Sb", "3a", 0, 0, 0], ["Sb", "3a", 0, 0, 0.2097], ["Te", "3a", 0, 0, 0.3928], ["Se", "3a", 0, 0, 0.6041], ["Se", "3a", 0, 0, 0.8258]], "relaxed_in": "r²SCAN+rVV10", "starting_structure": "a calculated one from the Materials Project"}, "values": {"host_band_gap_eV": 0.61, "stable_charges": null, "transition_levels": [{"charges": "+2/+1", "above_valence_band_eV": null, "below_conduction_band_eV": null}, {"charges": "+1/0", "above_valence_band_eV": null, "below_conduction_band_eV": null}]}, "ground_state": {"method": "r²SCAN+rVV10", "program": "our DFT code", "energy_above_hull_meV_per_atom": 9, "magnetic_order": "none"}, "notes_on_the_results": {"notes": ["Charges from +2 to 0 were calculated, in a supercell of 50 atoms whose images lie 10.9 Å apart. There, at one mean-value k-point, away from Γ, VASP relaxed eight defect structures with PBEsol, and then, with r²SCAN+rVV10, the best at each charge that the defect held. A relaxation stops, often at its first step in the second functional, once it is predicted to gain under 4 meV more in the first or 8 meV in the second, and that gain is counted. One that runs out of steps may have up to 50 meV left. The size correction (after Kumagai and Oba) uses a static permittivity of 21 to 189 by axis. Of two sites it is on the one that is lowest at a charge of +2, by 0.33 eV in PBEsol. Its other charges were started only there, and on another site its levels may differ.", "VASP then ran DD-RSH-CAM on two of the defect's structures and on the perfect cell, with the atoms held. Those are the states that were stable in r²SCAN or might become so, and the hybrid hasn't tested any other charge. The valence-band top is the perfect cell's highest level, moved by r²SCAN's step from its k-point to the true top, and the gap of 0.6 eV is DD-RSH-CAM's by our DFT code. These values leave out spin–orbit coupling, which narrows the ground state's gap by 0.33 eV. DD-RSH-CAM's share of exact exchange falls from 100% at short range to 4% at long range, which is the inverse of the crystal's electronic permittivity, and is half way between at 0.4 Å.", "As the Fermi level rises through the gap, the defect's charge seems to go from +2 to +1, then 0. (+2/+1) isn't settled: at a charge of +1, not every starting structure settled in the search for a distortion that traps its electron. (+1/0) isn't settled: at a charge of +1, not every starting structure settled in the search for a distortion that traps its electron. It isn't known whether the defect can turn negative.", "Counting from the valence-band top, the study from r²SCAN+rVV10's energies, in HSE06's gap of 0.6 eV, has (+2/0) unsettled at 0.48 eV.", "At a charge of +2, its 3 nearest Sb (at first 2.81 Å away) move about 0.15 Å outwards.", "The study in r²SCAN has these doubts, which the hybrid hasn't tested. A separate search, for the crystal's doping limits, found this defect lower, with a formation energy at the valence-band top of 2.10 eV at a charge of −2, though perhaps on another site. So a stable charge or a level may be missing or wrong here.", "The remaining notes are on the crystal's structure and ground state.", "Learned potentials relaxed some other structures of this formula and put them higher, and DFT didn't calculate them, so one may still be lower."]}, "run_times": {"this_property": ["Our DFT code, r²SCAN DFPT permittivity and Born charges with their ground state (5 atoms, 338 k-points, 3,267-point k-mesh for the density and further k-points of its own for the field's response): 53 s on 16 vCPUs (AMD EPYC).", "Our DFT code, RPA@r²SCAN dielectric matrix at one q-point with its ground state (5 atoms, 4 k-points, 1,303 empty bands, 150 eV screening cutoff): 13 s on 16 vCPUs (AMD EPYC).", "Our DFT code, DD-RSH-CAM single point (5 atoms, 121 k-points): 40 s on 16 vCPUs (AMD EPYC).", "Our DFT code, DD-RSH-CAM's screened stand-in single point with band energies (5 atoms, 121 k-points, bands at 7 k-points): 2.1 min on 16 vCPUs (AMD EPYC).", "Our DFT code, r²SCAN single point, 2 runs (5 atoms): 7 s (100 k-points) and 10 s (338 k-points) on 4 vCPUs (AMD EPYC).", "Our DFT code, r²SCAN single point with band energies, 4 runs (5 atoms): from 7 s (144 k-points, bands at 4 k-points) to 17 s (200 k-points, bands at 104 k-points) on 4 vCPUs (AMD EPYC), summing to 45 s.", "Our DFT code, HSE06 single point with band energies (5 atoms, 121 k-points, bands at 8 k-points): 1.9 min on 16 vCPUs (AMD EPYC).", "Our DFT code, r²SCAN DFPT Γ-point phonons, permittivity and Born charges with their ground state (5 atoms, 338 k-points, 3,267-point k-mesh for the density and further k-points of its own for the field's response): 74 s on 16 vCPUs (AMD EPYC).", "pydefect, finite-size charge corrections, 7 runs: 2 to 4 s each on 4 vCPUs, summing to 18 s.", "Its runs, timed or not, include those on the perfect crystal, and the semilocal search for the defect's structures."]}}